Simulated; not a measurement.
{"formula": "Cu4Si", "space_group": "Imma", "property": "optical response and colour of a metal", "method": {"name": "r²SCAN", "program": "dft", "known_error": "In our tests on 21 metals, its reflectance near 633 nm missed the measured one by 4 percentage points in the median, but by 19 to 28 in copper, TiN and AuAl₂, and in an earlier test by 38 in VN."}, "notes": ["The spectrum is that of independent particles, without local fields or spin–orbit coupling. The free electrons' damping isn't calculated, but taken as 0.1 eV. The transitions between bands are smeared by 0.1 eV, and their lifetimes, which would smooth peaks and dips, are left out.", "A reflectance is a flat surface's at normal incidence, and the colour is that of its mirror reflection in daylight. They and ε are means over polarisations. The film is free-standing and has that mean ε, and the sunlight is AM1.5G. The sphere is far smaller than the wavelength, and a value for a range is a mean over photon energy.", "r²SCAN puts the filled d bands of Cu too high, so any transitions from them begin too low, in a true metal by some tenths of an eV.", "The lowest plasmon is taken as the first energy at which ε₁ rises through zero with an ε₂ under 2, or under 5 if that zero is sharp. The strongest peak of energy loss can lie far higher. Over 8 eV ε₁ often grazes zero, so the plasmon can be many eV wide, and another zero could have counted. Its energy hasn't been tested against measurement."], "structure": {"cell": {"a": 3.858, "b": 4.93, "c": 12.309}, "sites": [["Cu", "4a", 0, 0, 0], ["Cu", "4e", 0, 0.25, 0.3974], ["Cu", "8h", 0, 0, 0.8051], ["Si", "4e", 0, 0.25, 0.6092]], "relaxed_in": "r²SCAN", "starting_structure": "a calculated one from the Alexandria database"}, "values": {"unscreened_plasma_energy_of_free_electrons_eV": 6.77, "least_unscreened_plasma_energy_over_polarisations_eV": 6.39, "polarisation_of_plasmon_and_onset": "along a", "lowest_plasmon_eV": 16.64, "interband_onset_eV": null, "reflectance_percent": {"450 nm": 48, "550 nm": 58, "633 nm": 61, "650 nm": 62}, "permittivity_at_633_nm": {"ε1": -7.0, "ε2": 15}, "interband_ε2": {"0.5 eV": 64, "0.75 eV": 33, "1 eV": 19, "1.25 eV": 18, "1.5 eV": 16, "2 eV": 15, "3 eV": 12, "5 eV": 7.1}, "plasmonic_quality_−ε1/ε2_at_633_nm": 0.46, "colour_CIELAB": {"L*": 81, "a*": 1, "b*": 10, "C*": 10}, "sunlight_absorbed_by_an_opaque_piece_percent": 32, "daylight_through_a_10_nm_film_percent": 32, "width_of_hyperbolic_range_eV": 0.0, "absorption_of_a_small_sphere_in_water_um2_per_um3": {"400 to 700 nm": 21, "700 to 1350 nm": 4.6}, "mean_interband_ε2_from_800_to_2500_nm": 26}, "ground_state": {"method": "r²SCAN", "program": "dft", "energy_above_hull_meV_per_atom": 88, "magnetic_order": "none"}, "notes_on_the_results": {"notes": ["The free electrons' plasma energy is 6.77 eV (7.2 along a, 6.7 along b and 6.4 along c). The plasmon is given for light polarised along a, where the crystal conducts best. With the transitions between bands, the lowest plasmon lies at 16.64 eV, where that polarisation's ε₁ rises through zero and ε₂, with the free electrons' part, is 0.86.", "For light polarised along a, the ε₂ of the transitions between bands is already over 1 at 0.3 eV, the lowest energy that is looked at, so no onset is given. A clear window, in which it stays under 1 just above the plasmon, is looked for only where the plasmon lies under 5 eV.", "At 633 nm, depending on the polarisation, it reflects 63% along a, 58% along b and 61% along c, a contrast of 5 points.", "The absorption of a small sphere of it in water has no strong, clear peak between 0.5 and 5 eV, but rises to 65 μm² per μm³ by 5 eV. The sphere's plasmon needs ε₁ near −3.5 and a small ε₂.", "From 2.84 eV to 3.00 eV, ε₁ is negative for one polarisation and positive for another. But to count as hyperbolic it has to be larger in size than ε₂ in both, and no such range is 0.05 eV wide. Within that stretch it comes nearest at 2.92 eV, where ε is −0.26 + 10i along a, 0.38 + 13i along b and −2.8 + 11i along c.", "The remaining notes are on the crystal's structure and ground state.", "The crystal lies 88 meV per atom above another structure of this formula, one from our own calculations in space group P2_13."]}, "run_times": {"this_property": ["r²SCAN single point with independent-particle optics (10 atoms, 540 k-points, 270-point k-mesh for the optics, 121 bands, k·p interpolation between the k-points): 2.4 min on 4 vCPUs (Intel Xeon)."]}}